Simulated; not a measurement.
{"formula": "Li2La2Si3", "space_group": "Cmcm", "property": "electric field gradients and quadrupole couplings", "method": {"name": "r²SCAN", "program": "dft", "known_error": "In our tests on 74 crystals, 83 quadrupole couplings of various elements lay typically 10% from the measured ones, and within 25% four times in five, though small ones can be far off."}, "notes": ["The gradients are for atoms at rest. Vzz is the tensor's principal value of largest size. A coupling is the size of eQVzz/h, for the isotope's tabulated quadrupole moment Q (Stone, IAEA, INDC(NDS)-0833, 2021). A site's number counts its element's sites in the structure's order."], "caution": "Some of these results are doubtful; see the notes after them.", "values": {"sites": {"Li": {"Vzz_1e21_V_per_m2": -0.05, "asymmetry": 0.25, "isotope": "7Li", "quadrupole_coupling_size_MHz": 0.053, "highest_NQR_line_MHz": 0.027}, "La1": {"Vzz_1e21_V_per_m2": 7.1, "asymmetry": 0.23, "Vzz_axis": "along c", "isotope": "139La", "quadrupole_coupling_size_MHz": 35.4, "highest_NQR_line_MHz": 7.54}, "La2": {"Vzz_1e21_V_per_m2": 4.97, "asymmetry": 0.14, "Vzz_axis": "along a", "isotope": "139La", "quadrupole_coupling_size_MHz": 24.7, "highest_NQR_line_MHz": 5.29}, "Si1": {"Vzz_1e21_V_per_m2": 2.67, "asymmetry": 0.13}, "Si2": {"Vzz_1e21_V_per_m2": 2.27, "asymmetry": 0.7}}}, "structure": {"cell": {"a": 4.524, "b": 18.851, "c": 6.927}, "sites": [["Li", "8f", 0, 0.1878, 0.0605], ["La", "4c", 0, 0.3396, 0.25], ["La", "4c", 0, 0.5524, 0.25], ["Si", "4c", 0, 0.7196, 0.25], ["Si", "8f", 0, 0.0563, 0.578]], "relaxed_in": "r²SCAN", "starting_structure": "a calculated one from the Materials Project"}, "ground_state": {"method": "r²SCAN", "program": "dft", "energy_above_hull_meV_per_atom": 0, "magnetic_order": "none"}, "notes_on_the_results": {"notes": ["At Li, Si1 and Si2, a coarser mesh of k-points may change the gradient by up to a quarter, or by 0.04 × 10²¹ V/m² where it is small."]}, "run_times": {"this_property": ["r²SCAN single point with electric field gradients, 2 runs (14 atoms): 8 s (360 k-points) and 14 s (756 k-points) on 16 vCPUs (AMD EPYC)."]}}